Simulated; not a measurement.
{"formula": "BaHfV2O8", "space_group": "P-3m1", "property": "Seebeck coefficient against doping and temperature", "of": {"carriers": "electrons"}, "method": {"name": "Boltzmann equation at a constant relaxation time, on r²SCAN's bands with spin–orbit coupling", "program": "The DFT code and BoltzTraP2 26.3.1", "known_error": "In our only tests with gaps over 1 eV in r²SCAN, on three oxides and TiCoSb, whose gaps reach 2.2 eV, it fell short of all 14 measured coefficients, typically by a third."}, "notes": ["BoltzTraP2 interpolated the bands from 57 k-points that symmetry leaves distinct, and misses further points near the edges by about 2 meV.", "Each mass is that of one parabolic band with as many electrons and the same conductivity or Seebeck coefficient.", "The values without an axis are for grains of all orientations side by side.", "While one sign of carrier conducts, the coefficient depends on how the relaxation time changes with energy, and not on its length. The second set of values has scattering in proportion to the density of states, which in doped crystals missed measurements by more, nearly always falling short, and sometimes had the wrong sign.", "Doping only moves the Fermi level in the static crystal's bands, which is crude at 10²¹ per cm³. Phonon drag and polarons are left out, and whether the crystal can be so doped or so heated isn't calculated.", "The remaining notes are on the crystal's structure and ground state.", "In our tests on thirteen oxides of pentavalent V, the gap in r²SCAN was from 13% narrower than the measured one to 30% wider, and more often wider."], "caution": "Some of these results are doubtful; see the notes after them.", "values": {"net_doping_per_cm3": [1e+18, 1e+19, 1e+20, 1e+21], "seebeck_coefficient_microvolt_per_K": {"300 K": [-556, -360, -185, -73], "600 K": [-681, -484, -292, -131], "900 K": [-746, -548, -352, -171]}, "seebeck_coefficient_with_scattering_by_density_of_states_microvolt_per_K": {"300 K": [-474, -279, -104, -27], "600 K": [-585, -387, -197, -56], "900 K": [-655, -457, -262, -93]}, "seebeck_coefficient_by_axis_microvolt_per_K": {"a": {"300 K": [-559, -364, -189, -77], "600 K": [-687, -490, -298, -136], "900 K": [-752, -553, -357, -175]}, "c": {"300 K": [-536, -339, -158, -21], "600 K": [-628, -430, -236, -65], "900 K": [-685, -487, -290, -109]}}, "conductivity_over_relaxation_time_1e18_per_ohm_m_s": {"300 K": [0.019, 0.19, 1.8, 14], "600 K": [0.015, 0.15, 1.5, 12], "900 K": [0.012, 0.12, 1.2, 10]}, "conductivity_over_relaxation_time_by_axis_1e18_per_ohm_m_s": {"a": {"300 K": [0.025, 0.25, 2.4, 19], "600 K": [0.021, 0.21, 2.0, 17], "900 K": [0.017, 0.17, 1.6, 14]}, "c": {"300 K": [0.0082, 0.081, 0.72, 3.1], "600 K": [0.0048, 0.048, 0.44, 2.4], "900 K": [0.0029, 0.029, 0.27, 1.8]}}, "fermi_level_above_the_conduction_band_bottom_eV": {"300 K": [-0.1, -0.04, 0.04, 0.16], "600 K": [-0.27, -0.15, -0.03, 0.13], "900 K": [-0.48, -0.3, -0.11, 0.09]}, "conductivity_mass_in_electron_masses": {"300 K": [1.5, 1.5, 1.6, 2.0], "600 K": [1.8, 1.8, 1.9, 2.3], "900 K": [2.3, 2.3, 2.4, 2.8]}, "seebeck_mass_in_electron_masses": {"300 K": [1.6, 1.6, 1.8, 2.5], "600 K": [2.1, 2.1, 2.2, 2.5], "900 K": [2.4, 2.4, 2.4, 2.5]}, "highest_power_factor_over_relaxation_time_1e10_W_per_m_K2_s": {"300 K": 8.1, "600 K": 21, "900 K": 30}, "doping_at_that_power_factor_per_cm3": {"300 K": 5e+20, "600 K": 8e+20, "900 K": 1e+21}, "seebeck_coefficient_at_that_power_factor_microvolt_per_K": {"300 K": -102, "600 K": -145, "900 K": -171}, "gap_of_these_bands_eV": 3.5}, "structure": {"cell": {"a": 5.615, "c": 7.291}, "sites": [["Ba", "1a", 0, 0, 0], ["Hf", "1b", 0, 0, 0.5], ["V", "2d", "1/3", "2/3", 0.2482], ["O", "2d", "1/3", "2/3", 0.0231], ["O", "6i", 0.1644, 0.8356, 0.3215]], "relaxed_in": "r²SCAN", "starting_structure": "a calculated one, made by putting other elements into a structure from the Materials Project or the Crystallography Open Database and relaxing it with the learned potential PET-OMat"}, "ground_state": {"method": "r²SCAN", "program": "dft", "energy_above_hull_meV_per_atom": 0, "magnetic_order": "none"}, "notes_on_the_results": {"notes": ["The bands have a gap of 3.50 eV, against a gap of 3.54 eV without spin–orbit coupling.", "Within 0.3 eV of their bottom, the conduction bands have minima at Γ (one valley) and at Γ (one valley, 0.08 eV higher).", "The highest power factor is sought among the dopings of 10¹⁷ to 10²¹ per cm³ that give the coefficient the carriers' own sign, and leave the Fermi level within 0.5 eV of the gap. At 900 K it is still rising at one of those limits."]}, "run_times": {"this_property": ["r²SCAN+SOC single point with band energies, 2 runs (12 atoms, 4×4×4 k-mesh): 12 s (bands at 31 k-points) and 15 s (bands at 46 k-points) on 16 vCPUs (Intel Xeon).", "BoltzTraP2, band interpolation and Boltzmann transport (12 atoms, 13 bands, 57 irreducible k-points): 4 s on 4 vCPUs (AMD EPYC).", "BoltzTraP2, band interpolation and search for valleys (12 atoms, 13 bands, 57 irreducible k-points): 2 s on 4 vCPUs (AMD EPYC).", "Together these used 7.6 vCPU-minutes."]}}